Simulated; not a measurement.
{"formula": "HfNiGe", "space_group": "Pnma", "property": "surface energy and work function", "of": {"face": "(1 0 1)", "termination": "Ge, with Hf at 0.10 Å beneath it as cut"}, "method": {"name": "r²SCAN on a slab", "program": "dft", "known_error": "In our r²SCAN tests, work functions were 0.2 eV too low on average and up to 0.7 (37 faces of 16 crystals), and five elements' mean surface energies within 21% of measurement; compounds' are untested."}, "notes": ["The slab has no spin, so any moment that Ni would take up at the face is left out.", "The surface stress is rough: in our test on one face of a metal, it went from 0.8 to 1.9 N/m with the mesh and the thickness.", "The cut breaks 16.0 Hf–Ge (2.72 to 2.74 Å), 16.0 Hf–Hf (3.36 to 3.38 Å), 16.0 Hf–Ni (3.07 to 3.08 Å) and 5.3 Ni–Ge (2.49 Å) bonds per nm², for the two new faces together.", "The slab is bare and stoichiometric. A learned potential (PET-OMat) chose its cut and starting positions, from which r²SCAN relaxed it. A reconstruction may have been missed, and no other thickness was tried.", "The values leave out spin–orbit coupling.", "The remaining notes are on the crystal's structure and ground state.", "A real form can lie above another if it is made at high pressure or temperature. DFT can also misrank two forms, as r²SCAN puts rutile above anatase, and hcp Co above bcc."], "values": {"surface_energy_J_per_m2": 2.04, "work_function_eV": 3.9, "tensile_surface_stress_averaged_over_directions_N_per_m": 1.6, "outer_atoms_move_out_from_slab_middle_A": {"Ge": 0.07}}, "structure": {"cell": {"a": 6.49, "b": 3.848, "c": 7.269}, "sites": [["Hf", "4c", 0.0184, 0.25, 0.1902], ["Ni", "4c", 0.1389, 0.25, 0.5622], ["Ge", "4c", 0.2652, 0.25, 0.8851]], "relaxed_in": "r²SCAN", "starting_structure": "a calculated one from the Materials Project", "slab": {"atoms": 36, "thickness_A": 14.5, "surface_cell": {"a": 3.85, "b": 9.74, "gamma": 90.0}}}, "ground_state": {"method": "r²SCAN", "program": "dft", "energy_above_hull_meV_per_atom": 37, "magnetic_order": "none"}, "notes_on_the_results": {"notes": ["The remaining notes are on the crystal's structure and ground state.", "The crystal lies 37 meV per atom above another structure of this formula, one built by analogy with a form of HfNiSn, in space group F-43m."]}, "run_times": {"this_property": ["The learned potential PET-OMat, first guess at the structure, which DFT may not use (12 atoms): 9 s on 4 vCPUs (AMD EPYC).", "The learned potential PET-OMat, screening and relaxations of candidate slabs, 3 runs (at most 112 atoms): from 66 s (1 face) to 4.4 min (13 faces) on 16 vCPUs (AMD EPYC), summing to 6.6 min.", "r²SCAN relaxation in a fixed cell, 4 runs (cell with vacuum): from 34 s (24 atoms, 50 k-points, 7 steps) to 1.8 min (36 atoms, 40 k-points, 7 steps) on 16 vCPUs (AMD EPYC), summing to 3.6 min.", "r²SCAN single point, 7 runs: from 23 s (12 atoms, 1,215 k-points) to 86 s (36 atoms, 90 k-points, cell with vacuum) on 16 vCPUs (AMD EPYC), summing to 4.8 min.", "Together these used 4.0 vCPU-hours.", "These runs were for 4 cuts of its faces together."]}}